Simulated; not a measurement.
{"material": "amorphous SiO₂/largely crystalline HfO₂ with an oxide layer of 75% Sc and 25% Ga", "family": "dipole layers between amorphous silica and largely crystalline hafnia", "design": {"dopant": "Ga", "codopant": "Sc", "share": 75}, "added_cations_1e14_per_cm2": {"Ga": 1.81, "Sc": 5.44}, "method": "Learned potentials made this structure. NEP89 quenched the two films, and PET-MAD relaxed them, and then, with every mass set to 25 u, melted the middle of the stack at 5000 K, held it at 3200 K for 4.5 ps, cooled it to 1400 K in 9 ps and then to 100 K, and relaxed it. r²SCAN at 500 eV (PAW, Γ point, dipole correction) then relaxed it for up to 12 steps, towards 0.12 eV/Å. Atoms tagged 0 stayed where the potentials put them, and those tagged 2 moved as one body. The undoped stacks' and crystalline oxides' values were calculated beforehand in the DFT code, with the same PAW files. A threshold shift is the vacuum step of a blank, which is the same stack with a layer of HfO₂, less this stack's.", "check_against_measurements": "This method missed its check: for six elements, differences between mean shifts were 0.32 V off, where 0.25 was allowed and predicting no change gives 0.44. That supports a large change's direction, and not its size. The other quantities are unchecked. No measured shift was compared for Ga. Measured with Sc alone, in other stacks: −0.05 V for a whole film of its oxide, with fixed charge taken out (Adachi et al., ECS Transactions 11(4), 157, 2007).", "limits": "There is no silicon channel, gate metal or fixed charge, and the layer was put at the interface by hand. The potentials have no explicit long-range electrostatics. PET-MAD's energies favour large dipoles more than r²SCAN's do, so it probably exaggerates differences between layers. The slab's free faces can set its gap. The melt's height is fixed by an assumed volume for each oxide, which the added thickness mostly repeats.", "note": "This is one small glass. Its step scatters from glass to glass by 0.6 to 1.2 V, depending on the layer, so only the mean of many is a prediction. A state's shares are as the DFT code divides it among the atoms, and another division would give other shares.", "zero_of_the_shifts": "The blank only adds HfO₂ to HfO₂, which should shift nothing, yet its vacuum step lies 0.26 ± 0.05 V from that of the stack with no layer, for an unknown cause. So the zero of these shifts is unsure by about that much, and those from the blank were mostly more negative than the measured ones. This layer's mean shift is negative from the blank and positive from the stack with no layer, so the calculation doesn't show which way it moves a threshold.", "threshold_shift_of_all_cells_V": {"mean": -0.206, "standard_error": 0.065, "cells": 125, "mean_from_the_stack_with_no_layer": 0.062}, "r2SCAN": {"vacuum_step_hafnia_less_silica_eV": -0.916, "slab_gap_eV": 4.114, "highest_filled_state_shares": {"O": 0.96, "Si": 0.0, "Hf": 0.04, "Sc": 0.0, "Ga": 0.0}, "lowest_empty_state_shares": {"O": 0.41, "Si": 0.01, "Hf": 0.26, "Sc": 0.28, "Ga": 0.03}, "threshold_shift_V": -0.138, "largest_force_left_eV_per_angstrom": 0.055, "dopants": {"Ga": {"effective_coordination_number": 4.05, "oxygen_bond_angstrom": 1.867, "share_of_its_oxygens_on_Si": 0.25, "share_of_its_oxygens_on_Hf": 0.5}, "Sc": {"effective_coordination_number": 4.3, "oxygen_bond_angstrom": 2.036, "share_of_its_oxygens_on_Si": 0.35, "share_of_its_oxygens_on_Hf": 0.57}}, "Si_O_Si_bridges": 43, "oxygens_on_one_Si": 10, "O_O_bonds": 0}, "structure_from_the_learned_potentials": {"cell_angstrom": [10.5, 10.5, 29.0], "elements": "O Si O O O Si Si Si Si O O Si O O Si O O Si O O O Si O O O O O Si Si Si O O O O O Si O Si O Si O O O Si Si O O O Si Si O O Si O Si O O O O O O Si O O Si O O O O O O Si Hf O O Hf O Hf O Hf O O Hf O Hf O O O O O Hf Hf Hf O O Hf O O O Hf O Hf O Hf O O O O Hf Hf Hf Hf O Hf O O O Hf O O O O O Hf O Hf O O O O Hf O O O O Hf O O O O O Hf O O Sc Ga O O O O O Ga O O Sc O O O Sc Sc O O Sc Sc", "tags": "00010110100001111010110111100011010001011100000110011110100001100101011122221121112222111111222122112222111122111222211221212211111221112122221111111111111111111111", "positions_angstrom": [[9.705, 2.914, 5.422], [5.353, 4.503, 6.833], [2.316, 9.972, 5.947], [6.224, 3.669, 10.734], [0.91, 6.389, 7.763], [9.111, 0.56, 11.462], [6.609, 9.718, 10.974], [0.956, 6.766, 6.163], [1.948, 7.239, 11.789], [6.154, 0.969, 8.028], [7.594, 1.298, 5.86], [10.492, 2.656, 8.572], [0.578, 3.699, 7.477], [7.511, 0.6, 11.09], [5.021, 2.663, 11.171], [1.688, 7.278, 10.189], [2.016, 10.268, 10.534], [9.18, 1.547, 6.199], [5.303, 9.935, 10.097], [6.654, 5.392, 6.454], [1.075, 3.856, 11.822], [2.312, 10.07, 12.135], [1.204, 1.643, 8.95], [0.946, 10.221, 13.006], [4.894, 7.236, 13.643], [5.753, 4.578, 14.151], [9.706, 1.97, 11.947], [7.882, 5.614, 7.459], [3.874, 9.891, 6.483], [2.011, 6.292, 8.948], [0.643, 7.008, 12.625], [6.428, 6.255, 10.117], [5.508, 2.968, 6.316], [2.875, 5.835, 12.07], [10.183, 0.298, 5.849], [0.75, 9.684, 6.412], [4.953, 0.424, 5.781], [7.795, 7.141, 9.77], [9.308, 1.839, 7.797], [2.435, 4.449, 11.211], [9.972, 10.481, 10.235], [3.726, 3.572, 11.49], [0.666, 5.363, 5.34], [6.073, 1.426, 6.463], [3.725, 6.947, 6.646], [9.153, 5.271, 6.614], [5.13, 4.514, 8.454], [2.223, 4.835, 9.653], [10.03, 3.482, 11.468], [10.303, 4.247, 6.156], [4.221, 5.457, 6.188], [9.914, 3.433, 9.857], [0.901, 0.092, 9.411], [5.539, 1.97, 12.532], [6.325, 4.742, 9.543], [3.804, 10.355, 8.048], [5.363, 1.172, 15.037], [2.442, 7.147, 5.71], [4.506, 8.368, 6.409], [0.769, 9.697, 8.046], [0.193, 8.203, 5.946], [6.285, 8.024, 13.563], [6.206, 9.387, 12.532], [7.91, 7.113, 8.11], [4.909, 0.551, 8.997], [2.803, 8.521, 12.244], [7.689, 4.542, 8.68], [4.507, 1.821, 9.891], [3.37, 6.848, 8.242], [3.343, 0.604, 12.734], [7.524, 8.658, 10.24], [10.175, 9.904, 13.927], [0.934, 6.588, 23.221], [0.926, 2.585, 21.653], [0.934, 5.111, 21.837], [4.432, 1.334, 23.234], [9.601, 3.716, 19.95], [4.324, 10.282, 19.497], [2.684, 5.437, 23.653], [0.973, 3.489, 19.301], [2.93, 1.656, 15.804], [8.058, 9.535, 17.261], [6.182, 3.997, 22.127], [6.184, 0.185, 23.66], [0.93, 1.33, 23.233], [7.93, 10.364, 21.839], [3.934, 1.557, 18.977], [2.762, 3.968, 20.024], [6.114, 2.526, 18.044], [2.903, 5.514, 15.587], [9.584, 4.972, 16.703], [4.672, 3.575, 19.272], [7.933, 6.586, 23.224], [4.429, 7.834, 21.646], [0.932, 10.366, 21.832], [0.442, 7.498, 19.088], [2.681, 2.627, 23.608], [7.927, 2.587, 21.648], [8.715, 5.308, 14.998], [2.171, 3.526, 15.878], [6.185, 7.876, 23.601], [7.932, 1.335, 23.232], [4.433, 10.362, 21.844], [2.682, 3.995, 22.132], [8.606, 1.044, 19.184], [3.686, 3.738, 17.39], [4.995, 10.037, 17.575], [7.026, 7.702, 18.66], [6.182, 9.248, 22.129], [9.681, 9.251, 22.118], [6.151, 8.541, 16.913], [4.069, 5.442, 13.95], [2.198, 6.768, 18.73], [4.433, 6.581, 23.228], [2.676, 7.879, 23.598], [9.675, 2.631, 23.61], [7.928, 7.836, 21.639], [3.547, 5.947, 17.576], [8.032, 4.992, 18.037], [9.683, 5.442, 23.651], [4.432, 5.11, 21.838], [9.076, 6.649, 10.569], [9.683, 7.882, 23.588], [7.596, 6.051, 19.64], [4.429, 2.583, 21.648], [2.681, 9.248, 22.124], [0.981, 4.47, 17.54], [4.944, 5.516, 18.859], [6.556, 4.072, 20.056], [9.49, 6.41, 19.856], [7.997, 9.716, 19.268], [9.684, 0.187, 23.649], [6.182, 5.435, 23.652], [6.169, 9.79, 20.067], [4.733, 7.261, 16.729], [7.962, 2.891, 18.852], [2.678, 0.185, 23.652], [9.014, 4.446, 12.275], [7.932, 5.114, 21.836], [0.934, 7.836, 21.635], [6.179, 2.628, 23.603], [9.68, 3.999, 22.132], [8.977, 2.912, 17.074], [9.78, 9.177, 20.03], [0.81, 0.066, 19.453], [9.491, 2.087, 15.496], [0.267, 3.401, 15.264], [10.053, 0.342, 15.278], [2.547, 9.574, 19.964], [8.932, 10.228, 12.881], [3.178, 3.505, 14.057], [3.837, 1.751, 14.046], [7.472, 7.094, 13.051], [9.993, 8.452, 14.555], [6.719, 0.804, 13.702], [0.61, 9.265, 17.942], [6.606, 8.832, 14.96], [1.075, 1.735, 18.589], [4.651, 1.588, 16.927], [9.271, 6.518, 12.522], [10.039, 6.955, 17.261], [8.009, 2.226, 14.356], [7.622, 4.181, 13.86], [9.808, 8.862, 16.493]]}, "structure_after_r2SCAN": {"cell_angstrom": [10.5, 10.5, 29.0], "elements": "O Si O O O Si Si Si Si O O Si O O Si O O Si O O O Si O O O O O Si Si Si O O O O O Si O Si O Si O O O Si Si O O O Si Si O O Si O Si O O O O O O Si O O Si O O O O O O Si Hf O O Hf O Hf O Hf O O Hf O Hf O O O O O Hf Hf Hf O O Hf O O O Hf O Hf O Hf O O O O Hf Hf Hf Hf O Hf O O O Hf O O O O O Hf O Hf O O O O Hf O O O O Hf O O O O O Hf O O Sc Ga O O O O O Ga O O Sc O O O Sc Sc O O Sc Sc", "tags": "00010110100001111010110111100011010001011100000110011110100001100101011122221121112222111111222122112222111122111222211221212211111221112122221111111111111111111111", "positions_angstrom": [[9.705, 2.914, 5.422], [5.353, 4.503, 6.833], [2.316, 9.972, 5.947], [6.211, 3.672, 10.75], [0.91, 6.389, 7.763], [9.027, 0.574, 11.376], [6.578, 9.695, 10.906], [0.956, 6.766, 6.163], [1.93, 7.159, 11.787], [6.154, 0.969, 8.028], [7.594, 1.298, 5.86], [10.492, 2.656, 8.572], [0.578, 3.699, 7.477], [7.433, 0.612, 10.991], [5.012, 2.643, 11.16], [1.649, 7.247, 10.193], [1.983, 10.206, 10.492], [9.18, 1.547, 6.199], [5.254, 9.901, 10.064], [6.654, 5.392, 6.454], [1.067, 3.79, 11.788], [2.246, 9.985, 12.086], [1.204, 1.643, 8.95], [0.835, 10.071, 12.89], [4.792, 7.183, 13.579], [5.706, 4.512, 14.11], [9.642, 1.956, 11.907], [7.882, 5.614, 7.459], [3.874, 9.891, 6.483], [2.011, 6.292, 8.948], [0.665, 6.836, 12.646], [6.438, 6.251, 10.115], [5.508, 2.968, 6.316], [2.883, 5.774, 12.025], [10.183, 0.298, 5.849], [0.75, 9.684, 6.412], [4.953, 0.424, 5.781], [7.815, 7.136, 9.781], [9.308, 1.839, 7.797], [2.416, 4.404, 11.172], [9.925, 10.505, 10.174], [3.704, 3.53, 11.458], [0.666, 5.363, 5.34], [6.073, 1.426, 6.463], [3.725, 6.947, 6.646], [9.153, 5.271, 6.614], [5.13, 4.514, 8.454], [2.214, 4.817, 9.621], [10.006, 3.47, 11.448], [10.303, 4.247, 6.156], [4.221, 5.457, 6.188], [9.898, 3.444, 9.835], [0.876, 0.093, 9.395], [5.492, 1.898, 12.499], [6.326, 4.739, 9.546], [3.804, 10.355, 8.048], [5.286, 1.07, 14.978], [2.442, 7.147, 5.71], [4.506, 8.368, 6.409], [0.769, 9.697, 8.046], [0.193, 8.203, 5.946], [6.183, 7.966, 13.471], [6.142, 9.327, 12.44], [7.91, 7.113, 8.11], [4.909, 0.551, 8.997], [2.764, 8.456, 12.23], [7.689, 4.542, 8.68], [4.505, 1.823, 9.868], [3.37, 6.848, 8.242], [3.238, 0.543, 12.692], [7.521, 8.671, 10.174], [10.041, 9.767, 13.774], [0.901, 6.43, 23.077], [0.892, 2.428, 21.509], [0.9, 4.954, 21.693], [4.399, 1.176, 23.089], [9.538, 3.54, 19.805], [4.293, 10.099, 19.38], [2.65, 5.28, 23.509], [0.915, 3.287, 19.201], [2.822, 1.523, 15.698], [8.054, 9.248, 17.126], [6.148, 3.84, 21.983], [6.151, 0.028, 23.516], [0.897, 1.173, 23.089], [7.897, 10.207, 21.695], [3.866, 1.373, 18.89], [2.713, 3.797, 19.886], [6.035, 2.347, 17.936], [2.809, 5.392, 15.523], [9.534, 4.778, 16.564], [4.628, 3.393, 19.174], [7.899, 6.429, 23.08], [4.395, 7.677, 21.502], [0.899, 10.208, 21.688], [0.402, 7.311, 18.941], [2.647, 2.47, 23.463], [7.894, 2.43, 21.503], [8.683, 5.206, 14.861], [2.099, 3.394, 15.791], [6.151, 7.719, 23.457], [7.898, 1.178, 23.087], [4.4, 10.204, 21.7], [2.649, 3.838, 21.987], [8.456, 0.822, 18.985], [3.634, 3.562, 17.282], [4.914, 9.861, 17.449], [6.919, 7.525, 18.534], [6.148, 9.091, 21.985], [9.648, 9.094, 21.973], [6.08, 8.388, 16.783], [4.023, 5.364, 13.917], [2.171, 6.593, 18.626], [4.399, 6.424, 23.084], [2.642, 7.722, 23.454], [9.641, 2.474, 23.465], [7.894, 7.679, 21.494], [3.522, 5.774, 17.48], [7.975, 4.814, 17.877], [9.65, 5.285, 23.507], [4.398, 4.953, 21.694], [9.065, 6.69, 10.65], [9.649, 7.725, 23.444], [7.509, 5.859, 19.47], [4.395, 2.426, 21.504], [2.647, 9.09, 21.979], [0.917, 4.276, 17.446], [4.933, 5.331, 18.741], [6.527, 3.884, 19.922], [9.407, 6.264, 19.67], [7.958, 9.473, 19.134], [9.65, 0.03, 23.505], [6.149, 5.278, 23.508], [6.137, 9.615, 19.932], [4.729, 7.049, 16.578], [7.899, 2.696, 18.71], [2.644, 0.028, 23.508], [8.994, 4.436, 12.234], [7.898, 4.957, 21.692], [0.901, 7.679, 21.491], [6.146, 2.471, 23.458], [9.647, 3.842, 21.988], [8.909, 2.721, 16.939], [9.769, 9.013, 19.879], [0.803, -0.145, 19.279], [9.436, 1.924, 15.362], [0.196, 3.257, 15.144], [9.957, 0.158, 15.148], [2.518, 9.378, 19.817], [8.82, 10.186, 12.755], [3.147, 3.415, 13.992], [3.78, 1.664, 13.984], [7.358, 7.013, 12.995], [9.772, 8.286, 14.312], [6.648, 0.671, 13.671], [0.574, 9.055, 17.768], [6.5, 8.822, 14.842], [0.998, 1.552, 18.453], [4.54, 1.436, 16.847], [9.238, 6.517, 12.646], [10.033, 6.746, 17.092], [7.941, 2.115, 14.256], [7.552, 4.071, 13.741], [9.776, 8.616, 16.32]]}, "run_times": ["melt and quench of 2 cells with the learned potential PET-MAD, 64 runs (164 atoms): 4,152 to 5,146 s each on 4 vCPUs (AMD EPYC).", "r²SCAN relaxation, 127 runs (164 atoms): 97 to 1,127 s each on 16 vCPUs (AMD EPYC, Intel Xeon).", "HSE06 single point, 4 runs (164 atoms): 407 to 981 s each on 16 vCPUs (AMD EPYC, Intel Xeon)."]}